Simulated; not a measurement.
{"material": "amorphous Si₈₇Zr₁₃ oxynitride with 44% N", "family": "silicate glasses and oxynitrides", "design": {"base": "Si", "second": "Zr", "second_percent": 13, "third": null, "third_percent": 0, "fourth": null, "fourth_percent": 0, "nitrogen": 44}, "nominal_atomic_percent": {"N": 27.33, "O": 34.78, "Si": 32.96, "Zr": 4.93}, "method": "One cell of this glass, which learned potentials quenched from the melt and DFT then relaxed. One cell's values scatter about the glass's. Springs kept the hot anions from pairing. So fast a quench leaves more disorder than a real glass has, and the composition may really crystallise or unmix. VASP then calculated the cells in r²SCAN+rVV10 at one k-point, without spin. A cell counts as relaxed if no force is over 0.15 eV/Å. A learned potential proposes how the ions follow a strain or a field, and directions in which it slides are pinned. That can leave one cell's modulus a fifth too high. The moduli are Voigt's averages, an upper bound. Neighbours are counted within 1.32 times the cation's usual distance to its three nearest anions, and their means are over the cations. The mean bond length averages each kind of bond's median. The formation energy is from the elements' crystals and molecules, whose runs had their own cutoff and k-meshes, with no correction. The electrons' responses are plain r²SCAN's. The spectrum is of independent electrons on a finer mesh, with the empty bands raised by HSE06's shift. Tauc's line is fitted where α is 30,000 to 200,000 per cm, and no gap is given where it ends well below the cells' lowest transitions. The index is at 633 nm, from ε∞ in a finite field, with that spectrum's dispersion.", "check_against_measurements": {"summary": "Against measurements on dense films and bulk glasses of oxides and oxynitrides, this method's mean error, and its root-mean-square error in a change, were: density 1% low and 5% (45 cases); Young's modulus 18% low and 21% (29 cases); index 1% high and 3% (34 cases); dielectric constant κ 3% low and 37% (76 cases); Tauc gap 13% low and 23% (31 cases, and 1 with no value). Over amorphous materials of all sorts, they were 1% high and 2% for 50 bond lengths, and 1% high and 13% for 53 coordination numbers. No formation energy or thermal conductivity was compared.", "properties": {"density": {"bar": "met", "least_change_taken_as_resolved": "12%"}, "Young's modulus": {"bar": "missed, with an error in a change of 21% (23% among films), against a bar of 11% and 64% for predicting no change", "least_change_taken_as_resolved": "26%"}, "refractive index": {"bar": "missed, with an error in a change of 4.1% among films, against a bar of 3.5% and 19% for predicting no change", "least_change_taken_as_resolved": "7%"}, "dielectric constant κ": {"bar": "missed, with an error in a change of 37% (45% among films), against a bar of 15% and 90% for predicting no change", "least_change_taken_as_resolved": "45%"}, "Tauc gap": {"bar": "missed, with an error in a change of 23%, against a bar of 9% and 39% for predicting no change", "least_change_taken_as_resolved": "26%"}, "mean bond length": {"bar": "missed, with an error in a change of 2.7% among films, against a bar of 2% and 22% for predicting no change", "least_change_taken_as_resolved": "4%"}, "mean coordination number": {"bar": "missed, with an error in a change of 13% (15% among films), against a bar of 10% and 69% for predicting no change", "least_change_taken_as_resolved": "17%"}}}, "atoms_in_the_cell": {"N": 28, "O": 36, "Si": 34, "Zr": 5}, "density_g_per_cm3": 3.082, "youngs_modulus_gpa": 145.165, "mean_coordination": 4.179, "mean_bond_length_angstrom": 1.754, "formation_energy_ev_per_atom": -2.129, "static_dielectric_constant": 7.443, "refractive_index": 1.832, "tauc_gap_ev": 4.097, "bulk_modulus_gpa": 93.393, "shear_modulus_gpa": 58.49, "electronic_dielectric_constant": 3.267, "hse06_gap_between_levels_at_gamma_ev": 3.933, "failures": [], "structure_from_the_learned_potential": {"cubic_cell_side_angstrom": 10.871, "positions_angstrom": {"N": [[10.734, 9.821, 3.775], [4.918, 5.99, 6.203], [8.575, 10.334, 2.1], [5.366, 3.381, 0.658], [4.159, 3.935, 7.997], [3.767, 1.796, 10.029], [4.356, 1.28, 1.911], [8.328, 9.932, 10.51], [9.608, 1.227, 4.167], [0.613, 4.98, 2.547], [8.084, 9.486, 7.652], [10.758, 8.536, 1.182], [7.246, 5.782, 4.25], [3.452, 8.557, 5.877], [3.858, 0.979, 7.476], [0.087, 5.806, 10.824], [1.521, 7.746, 3.476], [6.004, 1.836, 8.321], [0.704, 2.116, 2.154], [0.942, 2.804, 10.559], [3.086, 3.923, 2.245], [1.499, 1.765, 8.224], [7.937, 1.441, 6.366], [1.671, 0.28, 5.66], [8.741, 5.967, 6.41], [6.124, 5.86, 1.637], [4.884, 5.854, 9.886], [5.877, 10.453, 6.333]], "O": [[4.275, 10.499, 4.133], [1.865, 5.607, 4.83], [2.954, 6.435, 7.891], [1.484, 3.052, 4.296], [5.938, 8.359, 4.864], [5.859, 10.264, 9.049], [5.007, 7.922, 7.938], [4.242, 9.184, 1.925], [8.972, 3.722, 4.812], [9.414, 1.324, 0.402], [1.32, 8.249, 9.776], [6.607, 1.02, 0.393], [10.802, 4.19, 8.599], [6.255, 3.598, 6.291], [9.482, 7.443, 8.77], [10.653, 8.594, 6.617], [2.06, 10.329, 2.611], [6.698, 8.041, 9.85], [1.549, 4.0, 6.748], [8.052, 7.812, 1.145], [8.218, 9.944, 4.932], [2.018, 9.933, 7.918], [10.465, 9.94, 8.821], [2.348, 4.835, 9.794], [2.281, 7.099, 0.945], [6.872, 6.231, 8.059], [8.137, 3.584, 8.126], [8.93, 5.727, 1.986], [1.579, 0.086, 10.325], [10.387, 2.404, 6.52], [3.76, 3.702, 5.37], [4.543, 6.204, 3.564], [7.458, 5.392, 10.571], [5.601, 3.737, 3.295], [9.72, 3.691, 0.86], [10.104, 6.237, 4.305]], "Si": [[3.955, 7.234, 6.853], [8.802, 5.346, 4.846], [8.095, 0.41, 0.661], [0.555, 3.025, 7.542], [7.684, 6.274, 1.127], [9.03, 9.058, 0.986], [4.829, 4.331, 6.431], [0.873, 7.38, 0.196], [2.217, 4.102, 5.31], [1.565, 3.526, 2.621], [4.357, 2.324, 8.476], [10.596, 2.33, 0.811], [7.115, 2.642, 7.333], [5.832, 4.937, 0.189], [1.119, 9.774, 9.28], [4.501, 3.121, 2.231], [2.257, 0.561, 7.209], [0.752, 6.169, 3.776], [3.811, 10.619, 2.571], [9.145, 10.526, 3.717], [0.79, 9.062, 2.6], [5.386, 0.292, 7.769], [9.168, 2.228, 5.438], [7.265, 9.459, 9.259], [9.686, 8.8, 7.921], [5.917, 5.354, 3.284], [0.819, 4.438, 9.995], [5.088, 1.708, 0.361], [3.575, 5.275, 8.887], [4.862, 9.482, 5.292], [7.593, 10.573, 6.301], [10.267, 5.098, 1.392], [2.015, 1.628, 9.895], [5.823, 7.005, 9.015]], "Zr": [[1.366, 9.112, 5.58], [3.499, 7.394, 2.464], [8.779, 5.518, 8.303], [6.801, 6.895, 5.977], [0.769, 0.967, 3.891]]}}, "structure_relaxed_by_dft": {"cubic_cell_side_angstrom": 10.863, "positions_angstrom": {"N": [[10.73, 9.814, 3.771], [4.935, 5.993, 6.203], [8.574, 10.32, 2.1], [5.364, 3.377, 0.658], [4.154, 3.932, 7.987], [3.756, 1.801, 10.023], [4.352, 1.29, 1.91], [8.315, 9.924, 10.507], [9.601, 1.223, 4.157], [0.607, 4.987, 2.554], [8.075, 9.463, 7.648], [10.758, 8.519, 1.18], [7.251, 5.794, 4.255], [3.457, 8.549, 5.86], [3.846, 0.967, 7.474], [0.076, 5.805, 10.814], [1.526, 7.747, 3.477], [5.99, 1.834, 8.307], [0.693, 2.138, 2.156], [0.935, 2.796, 10.551], [3.094, 3.936, 2.261], [1.49, 1.76, 8.219], [7.934, 1.431, 6.361], [1.66, 0.272, 5.645], [8.734, 5.962, 6.419], [6.116, 5.857, 1.637], [4.878, 5.845, 9.868], [5.877, 10.439, 6.323]], "O": [[4.265, 10.498, 4.129], [1.865, 5.61, 4.832], [2.943, 6.424, 7.863], [1.496, 3.051, 4.292], [5.938, 8.355, 4.843], [5.857, 10.26, 9.042], [4.993, 7.924, 7.938], [4.236, 9.183, 1.921], [8.979, 3.726, 4.81], [9.396, 1.326, 0.405], [1.332, 8.232, 9.756], [6.598, 1.018, 0.402], [10.788, 4.185, 8.593], [6.266, 3.599, 6.29], [9.469, 7.435, 8.8], [10.631, 8.568, 6.615], [2.052, 10.331, 2.6], [6.683, 8.038, 9.857], [1.555, 3.992, 6.745], [8.052, 7.801, 1.133], [8.225, 9.926, 4.934], [1.997, 9.92, 7.889], [10.455, 9.926, 8.819], [2.337, 4.827, 9.779], [2.283, 7.085, 0.948], [6.882, 6.245, 8.057], [8.14, 3.573, 8.131], [8.915, 5.72, 1.996], [1.584, 0.075, 10.314], [10.389, 2.397, 6.503], [3.772, 3.711, 5.361], [4.543, 6.201, 3.577], [7.451, 5.385, 10.558], [5.615, 3.737, 3.295], [9.71, 3.696, 0.848], [10.099, 6.254, 4.313]], "Si": [[3.954, 7.231, 6.841], [8.801, 5.348, 4.855], [8.085, 0.403, 0.668], [0.554, 3.019, 7.537], [7.674, 6.266, 1.125], [9.029, 9.047, 0.981], [4.84, 4.335, 6.428], [0.877, 7.37, 0.19], [2.226, 4.104, 5.308], [1.569, 3.537, 2.622], [4.344, 2.32, 8.467], [10.58, 2.33, 0.809], [7.117, 2.631, 7.333], [5.821, 4.933, 0.188], [1.122, 9.759, 9.268], [4.506, 3.126, 2.238], [2.246, 0.566, 7.193], [0.754, 6.178, 3.78], [3.809, 10.621, 2.566], [9.145, 10.514, 3.718], [0.795, 9.055, 2.597], [5.377, 0.288, 7.758], [9.162, 2.223, 5.426], [7.257, 9.448, 9.255], [9.673, 8.779, 7.926], [5.922, 5.358, 3.292], [0.808, 4.43, 9.995], [5.078, 1.708, 0.354], [3.563, 5.272, 8.873], [4.857, 9.474, 5.281], [7.594, 10.556, 6.298], [10.254, 5.101, 1.396], [2.01, 1.625, 9.891], [5.818, 7.004, 9.01]], "Zr": [[1.359, 9.103, 5.589], [3.506, 7.39, 2.469], [8.778, 5.506, 8.316], [6.808, 6.914, 5.979], [0.769, 0.97, 3.87]]}}, "run_times": ["melt and quench on the learned potential PET-MAD-S 1.6 (with VASP's single points, to correct its pressure), 6 runs (100 to 103 atoms): 3,022 to 6,274 s each on 4 vCPUs (AMD EPYC, Intel Xeon).", "r²SCAN+rVV10 relaxation in VASP, 6 runs (100 to 103 atoms): 251 to 525 s each on 16 vCPUs (AMD EPYC).", "r²SCAN response to a field in VASP, 4 runs (100 to 103 atoms): 1,078 to 1,780 s each on 16 vCPUs (AMD EPYC).", "r²SCAN response to a field in VASP (again, by damped steps, as the Born charges had missed their sum rule) (103 atoms): 2,366 s on 16 vCPUs (AMD EPYC).", "r²SCAN+rVV10 force constants in VASP, 4 runs (100 to 103 atoms): 485 to 649 s each on 16 vCPUs (AMD EPYC, Intel Xeon).", "r²SCAN+rVV10 elastic constants in VASP, 6 runs (100 to 103 atoms): 699 to 1,302 s each on 16 vCPUs (AMD EPYC).", "HSE06 levels in VASP, 4 runs (100 to 103 atoms): 111 to 160 s each on 16 vCPUs (AMD EPYC, Intel Xeon).", "r²SCAN optical spectrum in VASP, 4 runs (100 to 103 atoms): 401 to 679 s each on 16 vCPUs (AMD EPYC)."]}